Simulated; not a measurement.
{"formula": "LiLa4Cd3", "space_group": "I4/mmm", "property": "relaxed structure and formation energy", "method": {"name": "r²SCAN", "program": "dft", "known_error": "On alloys and other crystals with few anions or none in our tests, it missed measured formation enthalpies by 0.05 eV per atom and volumes by 1.5% on average. Its competing phases and elements may have used any of our builds. Put on one zero, their energies agreed within 0.13 meV per atom in nine of ten, but about one magnetic run in fifty ended in another state."}, "notes": ["A learned potential took the relaxation's first steps, and DFT finished it. No distortion of lower symmetry was looked for, except any that an order of spins or orbitals brings, so the crystal may be unstable against one.", "The hull is built from a list of measured and predicted phases of these elements, in the same method. Most of those were relaxed by a learned potential and then loosely by DFT, which in a few left the potential's cell as it was.", "The states at the Fermi level are averaged over about 0.1 eV.", "A label such as Cd1 counts that element's sites, in the structure's order.", "The formation energy is relative to bcc Li, double hcp La and hcp Cd.", "Our list of phases has no other structure of this formula, so none was compared."], "caution": "Some of these results are doubtful; see the notes after them.", "structure": {"cell": {"a": 5.553, "c": 15.703}, "sites": [["Li", "2a", 0, 0, 0], ["La", "8g", 0, 0.5, 0.1265], ["Cd", "2b", 0, 0, 0.5], ["Cd", "4e", 0, 0, 0.2487]], "relaxed_in": "r²SCAN", "before_relaxation": {"source": "a calculated one from the Alexandria database", "space_group": "I4/mmm", "cell": {"a": 5.559, "c": 15.639}, "sites": [["Li", "2a", 0, 0, 0], ["La", "8g", 0, 0.5, 0.1254], ["Cd", "2b", 0, 0, 0.5], ["Cd", "4e", 0, 0, 0.249]]}}, "values": {"formation_energy_eV_per_atom": -0.276, "energy_above_hull_meV_per_atom": 11, "cohesive_energy_eV_per_atom": 2.84, "band_gap_eV": 0.0, "states_at_fermi_level_per_eV_per_atom": 0.91, "unenhanced_sommerfeld_coefficient_mJ_per_K2_per_mol_of_atoms": 2.14, "density_g_per_cm3": 6.17, "volume_Å3_per_atom": 30.26, "magnetic_order": "ferromagnetic", "kind_of_order_is_decided_in_this_method": false, "net_moment_μB_per_formula_unit": 1.47, "dimensions_of_bonding": 3, "is_polar": false, "nearest_neighbours_Å": {"La–Cd": 3.37, "Li–La": 3.41}, "neighbours": {"Li": "8 La at 3.41 Å", "La": "6 Cd (2 at 3.37, 2 at 3.40 and 2 at 3.41 Å), 2 Li at 3.41 Å and 6 La (1 at 3.88, 4 at 3.93 and 1 at 3.97 Å)", "Cd1": "8 La at 3.41 Å [cube]", "Cd2": "8 La (4 at 3.37 and 4 at 3.40 Å)"}, "shortest_distances_of_other_pairs_Å": {"Li–Cd": 3.9, "Cd–Cd": 3.93}, "lowest_mixture_of_other_formulas": [{"formula": "La2Cd", "space_group": "Pnma", "share_of_atoms": 0.469, "formation_energy_eV_per_atom": -0.265, "structure_is_from": "our own calculations"}, {"formula": "LaCd", "space_group": "Pm-3m", "share_of_atoms": 0.375, "formation_energy_eV_per_atom": -0.374, "structure_is_from": "the Materials Project"}, {"formula": "Li4Cd", "space_group": "I4/m", "share_of_atoms": 0.156, "formation_energy_eV_per_atom": -0.142, "structure_is_by_analogy": true}], "energy_above_that_mixture_meV_per_atom": 11}, "notes_on_the_results": {"notes": ["The relaxed crystal is itself among the listed phases, one from Alexandria.", "The magnetic order is undecided, since the lowest states are too close to rank with confidence. DFT often gives a metal weak moments that the real one lacks, so this one's may not be real."]}, "run_times": {"relaxation_and_ground_state": ["The learned potential PET-MAD, first guess at the structure, which DFT may not use (8 atoms): 12 s on 4 vCPUs (AMD EPYC).", "r²SCAN single point, 11 runs (8 atoms): from 7 s (147 k-points, light settings) to 73 s (147 k-points, spin-polarised, light settings) on 4 vCPUs (Intel Xeon), summing to 6.4 min.", "r²SCAN single point, 8 runs (16 atoms, spin-polarised, light settings): from 12 s (100 k-points) to 28 s (128 k-points) on 16 vCPUs (Intel Xeon), summing to 2.5 min.", "r²SCAN relaxation (8 atoms, 147 k-points, spin-polarised, 4 steps): 11 s on 16 vCPUs (Intel Xeon).", "r²SCAN single point with band energies (8 atoms, 392 k-points, bands at 99 k-points, spin-polarised): 21 s on 16 vCPUs (Intel Xeon).", "Together these used 76 vCPU-minutes."]}}